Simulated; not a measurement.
{"formula": "Na4MgSi2Se6", "space_group": "C2", "property": "elastic stiffness", "method": {"name": "r²SCAN, from the stresses under strains of about 1% with the atoms relaxed, at 0 K", "program": "dft", "known_error": "In our tests of r²SCAN on semiconductors and insulators without moments, the bulk modulus was typically 6% from the measured one (167 crystals), and the shear modulus 4%, mostly too high (57)."}, "notes": ["The constants are the independent ones, in Voigt's notation, with x along a and y in the plane of a and b.", "The first three moduli are a polycrystal's, as Hill's means of Reuss's and Voigt's bounds, and they give the sound speeds and the Debye temperature. The hydrostatic bulk modulus is a single crystal's, in the limit of zero pressure. The minimum conductivity is Cahill's estimate of what vibrations alone would carry in the same solid fully disordered, at high temperature, and isn't the crystal's.", "An elastically stable crystal can still have unstable vibrations.", "The remaining notes are on the crystal's structure and ground state.", "The gap in r²SCAN is typically 20 to 30% too narrow, by our tests."], "values": {"bulk_modulus_GPa": 31.5, "shear_modulus_GPa": 21.0, "young_modulus_GPa": 51.5, "poisson_ratio": 0.23, "elastically_stable": true, "elastic_constants_GPa": {"C11": 67.4, "C12": 16.0, "C13": 17.6, "C22": 66.2, "C23": 14.6, "C33": 54.5, "C44": 17.2, "C55": 22.3, "C66": 20.3, "C15": -0.7, "C25": 2.8, "C35": -0.2, "C46": 2.5}, "density_g_per_cm3": 3.5, "hydrostatic_bulk_modulus_GPa": 31.3, "bulk_modulus_bounds_GPa": [31.3, 31.6], "shear_modulus_bounds_GPa": [20.7, 21.3], "universal_anisotropy_index": 0.16, "bulk_over_shear_modulus": 1.5, "young_moduli_along_x_y_z_GPa": [59.6, 59.8, 48.2], "linear_compressibilities_along_x_y_z_per_TPa": [9.11, 10.1, 12.7], "longitudinal_sound_speed_km_per_s": 4.12, "transverse_sound_speed_km_per_s": 2.45, "mean_sound_speed_km_per_s": 2.71, "debye_temperature_K": 281, "minimum_lattice_thermal_conductivity_W_per_m_K": 0.61}, "measured": ["Measured: density 3.506 g/cm³ (monoclinic, from X-ray cell)."], "structure": {"cell": {"a": 7.655, "b": 11.856, "c": 7.052, "beta": 106.79}, "sites": [["Na", "2a", 0, 0, 0], ["Na", "2a", 0, 0.3125, 0], ["Na", "2a", 0, 0.6369, 0], ["Na", "2b", 0, 0.4664, 0.5], ["Mg", "2b", 0, 0.8257, 0.5], ["Si", "4c", 0.1584, 0.1507, 0.5543], ["Se", "4c", 0.2298, 0.9856, 0.7305], ["Se", "4c", 0.2313, 0.8041, 0.2553], ["Se", "4c", 0.2355, 0.6598, 0.7153]], "relaxed_in": "r²SCAN", "starting_structure": "a calculated one from the Materials Project"}, "ground_state": {"method": "r²SCAN", "program": "dft", "energy_above_hull_meV_per_atom": 0, "magnetic_order": "none"}, "run_times": {"this_property": ["r²SCAN relaxation in a fixed cell for the elastic constants, 6 runs (13 atoms, 4×4×4 k-mesh): from 36 s (1 step) to 2.8 min (5 steps) on 4 vCPUs, summing to 7.5 min.", "r²SCAN relaxation in a fixed cell for the elastic constants, 3 runs (13 atoms, 4×4×4 k-mesh, 5 steps): 22 to 93 s each on 16 vCPUs (AMD EPYC), summing to 2.4 min.", "Together these used 68 vCPU-minutes."]}}